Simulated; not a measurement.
{"formula": "BaGa2PaBr8", "space_group": "P2/m", "property": "refractive index and optical absorption", "method": {"name": "r²SCAN+rVV10 by independent particles, moved to HSE06's gap, without excitons, local fields, phonons or spin–orbit coupling", "program": "dft", "known_error": "We have no test on magnets, and in our tests on 54 other crystals with direct gaps over 1.2 eV, it missed the refractive index measured below the gap by 3% on average."}, "notes": ["Spin–orbit coupling, which is left out, splits a partly filled f shell, and may change the gap and this spectrum markedly.", "The onsets share the error of HSE06's gap. We have no test on such magnets, and in our tests on four magnetic dioxides of actinides HSE06 missed the measured gap by 0.3 eV on average.", "Coordinates of k are in the reciprocal axes of the conventional cell.", "The remaining notes are on the crystal's structure and ground state.", "Few compounds of Pa have been made, so a missing competing phase is likelier than usual.", "A partly filled 5f shell has several states in r²SCAN, and a calculation can end in one that is up to 0.1 eV per atom above the lowest, with another gap and another ranking of the magnetic orders.", "r²SCAN puts the filled 5f levels of protactinium too high and the empty ones too low, so the real gap may be much wider than r²SCAN's, as it was by 1.5 to 2 eV in our tests of three dioxides.", "With spin–orbit coupling a gap in r²SCAN+rVV10 is usually too narrow, so it needn't be nearer the real one than the gap without.", "r²SCAN+rVV10 can choose the wrong magnetic order, or give one to a crystal that really has none."], "caution": "Some of these results are doubtful; see the notes after them.", "structure": {"cell": {"a": 7.175, "b": 9.256, "c": 6.711, "beta": 93.24}, "sites": [["Ba", "1a", 0, 0, 0], ["Ga", "2l", 0.5, 0.2355, 0.5], ["Pa", "1b", 0, 0.5, 0], ["Br", "2m", 0.2505, 0, 0.4032], ["Br", "2n", 0.2138, 0.5, 0.354], ["Br", "4o", 0.2395, 0.2791, 0.8706]], "relaxed_in": "r²SCAN+rVV10", "starting_structure": "a calculated one from the Alexandria database"}, "values": {"refractive_index_at_long_wavelengths": 1.84, "electronic_permittivity": 3.38, "refractive_index_at_589_nm": 1.88, "refractive_index_at_589_nm_by_polarisation": {"at 20° from c": 1.85, "along b": 1.89, "at 23° from a": 1.9}, "birefringence_at_long_wavelengths": 0.051, "birefringence_at_589_nm": 0.056, "abbe_number": 29, "onset_of_direct_absorption_at_1_per_μm_eV": 4.35, "onset_above_band_gap_eV": 1.15, "onset_of_direct_absorption_at_10_per_μm_eV": 5.57, "direct_absorption_at_589_nm_per_μm": 0, "efficiency_of_an_ideal_solar_cell_0.5_μm_thick_by_direct_absorption_percent": 0.2}, "ground_state": {"method": "r²SCAN+rVV10", "program": "dft", "energy_above_hull_meV_per_atom": 111, "magnetic_order": "ferromagnetic", "kind_of_order_is_decided_in_this_method": false}, "notes_on_the_results": {"notes": ["Every transition is moved up by 2.09 eV, which makes the least direct gap 3.23 eV, as in HSE06. The band gap in HSE06 is 3.19 eV, and without a phonon or the flip of a spin nothing is absorbed between the two.", "The transition across r²SCAN+rVV10's least direct gap, at the zone-boundary point k = (0, 0.5, 0.5), is forbidden or nearly so: its Kane energy 2|p|²/m is under 0.01 eV. The first transition at that point whose mean Kane energy is 1 eV or more lies 2.13 eV higher.", "Direct absorption that is under 1 per μm, but can still matter in a thick piece, begins at the least direct gap of 3.23 eV.", "Some polarisation reaches 1 per μm at 4.18 eV, and at 4.38 eV all of them do, a spread of 0.19 eV. The first polarisation lies at 35° from c and the last at 22° from a, 81° apart.", "Up to 10 eV, the mean ε₂, smoothed by 0.1 eV, has a peak of 6.3 at 7.9 eV.", "Sunlight (AM1.5G) offers 1.1 mA/cm² above the band gap of 3.19 eV, of which a film 500 nm thick on a mirror, with no reflection at its front, absorbs 0.1. With only the radiative loss of a perfect absorber with that gap, a film's efficiency would be 0.2%. That is as uncertain as the absorption near the edge.", "The shift exceeds the gap that it corrects, so the strength of the absorption near the edge is uncertain. Where that absorption is strong, the index is uncertain too, even at long wavelengths. In a magnet one shift for all transitions is crude, and those within an ion's own shell, which colour many such crystals, are missing. With Pa, spin–orbit coupling could lower the edge by anything from almost nothing to about 1.2 eV, and no value from this spectrum is corrected for that. If p, d or f levels of Pa form a band edge, spin–orbit coupling mixes them, which can brighten a weak or forbidden transition, though not one that parity forbids, and can shrink the spread between polarisations. r²SCAN+rVV10 misplaces the f levels of Pa, so the transitions from or to them are unreliable.", "The remaining notes are on the crystal's structure and ground state.", "The ground state's moments on protactinium are the spins alone, without the orbital moments that spin–orbit coupling brings. The real moments on protactinium, and their order, may be quite different, or they may vanish.", "The magnetic order is undecided, since the lowest states are too close to rank with confidence."]}, "run_times": {"this_property": ["HSE06 single point with band energies, 2 runs (12 atoms, 20 k-points, bands at 6 k-points, spin-polarised): 6.7 to 9.0 min each on 16 vCPUs (Intel Xeon).", "PBEsol+U single point, 2 runs (12 atoms, 8 k-points, spin-polarised): 18 to 47 s each on 4 vCPUs (Intel Xeon).", "PBEsol+U search for the lowest filling of the orbitals (12 atoms, 8 k-points, spin-polarised, light settings): 26 s on 4 vCPUs (Intel Xeon).", "r²SCAN+rVV10 single point with independent-particle optics, 2 runs (12 atoms, 96 k-points, spin-polarised): 82 s (1 k-point for the optics, 38 empty bands) and 11 min (93 empty bands, k·p interpolation between the k-points) on 16 vCPUs (Intel Xeon).", "Together these used 7.6 vCPU-hours."]}}